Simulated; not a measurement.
{"formula": "La2Mg4RuAg", "space_group": "Amm2", "property": "orbital make-up of the electronic states", "method": {"name": "r²SCAN, with Löwdin's projections of the states", "program": "our DFT code", "known_error": "In our tests on 61 crystals, our DFT code and VASP agreed within 0.05 eV on a centre and 1 point on a share nine times in ten, but another choice of orbitals often changes a share by 10 to 60% of itself, and typically moves a centre by 0.1 eV, or by 0.3 for an early metal's d and 0.7 for a metal's p."}, "notes": ["Our DFT code projects the states on free atoms' orbitals, made orthogonal by Löwdin's method, and our own script averages over energy, so counts and shares are approximate.", "A shell's centre is the mean energy of the middle 80% of its filled states, over all its element's atoms, and its marks are the means around their 10% and 90% points. Its count includes its share of the bonds, so a formally empty shell has one too.", "Energies are from the Fermi level, and states are counted down to −12 eV, or −17 for La 5d. A shell may have gaps between its marks, so its centre is a mean and needn't be a level. Weight in a distant band can pull a mark far out, and the centre too.", "Densities of states are of both spins, and are converged to about 5%, except beside narrow peaks and in dips. Those at the Fermi level are averaged over about 0.1 eV, so beside a steep edge they take in its tail.", "The d shell of La is wide enough to take in part of the neighbours' states, so its weight in the filled states and at the Fermi level can be too high.", "The f shell of La is empty in the free atom, so its count is mixed in from other states, and its weight in the filled states and at the Fermi level depends much on the projection."], "caution": "Some of these results are doubtful; see the notes after them.", "structure": {"cell": {"a": 8.094, "b": 4.603, "c": 10.481}, "sites": [["La", "2a", 0, 0, 0], ["La", "2b", 0.5, 0, 0.1015], ["Mg", "4c", 0.1895, 0, 0.6965], ["Mg", "4c", 0.2926, 0, 0.3832], ["Ru", "2a", 0, 0, 0.2259], ["Ag", "2b", 0.5, 0, 0.8148]], "relaxed_in": "r²SCAN", "starting_structure": "a calculated one from the Open Quantum Materials Database"}, "values": {"filled_shells": {"La 5d": {"electrons_per_atom": 2.7, "centre_eV": -1.65, "lower_mark_eV": -3.9, "upper_mark_eV": -0.2}, "La 4f": {"electrons_per_atom": 0.2, "centre_eV": -1.33, "lower_mark_eV": -3.2, "upper_mark_eV": -0.2}, "Ru 4d": {"electrons_per_atom": 7.8, "centre_eV": -1.83, "lower_mark_eV": -2.7, "upper_mark_eV": -0.7}, "Ag 4d": {"electrons_per_atom": 9.8, "centre_eV": -5.49, "lower_mark_eV": -5.6, "upper_mark_eV": -5.2}}, "states_at_the_fermi_level_per_eV_per_atom": 0.71, "mean_states_per_eV_per_atom_in_ranges_from_the_fermi_level": {"−1.5 to 0 eV": 0.63, "−0.3 to 0 eV": 0.71, "0 to 0.3 eV": 0.53, "0 to 1.5 eV": 0.62}, "shares_at_the_fermi_level_percent": {"La 5d": 40, "Ru 4d": 11, "La 4f": 4, "Ag 4d": 1, "the rest": 44}, "states_at_the_fermi_level_per_eV_per_atom_of_its_element": {"La 5d": 1.14, "La 4f": 0.12, "Ru 4d": 0.64, "Ag 4d": 0.041}}, "ground_state": {"method": "r²SCAN", "program": "our DFT code", "energy_above_hull_meV_per_atom": 9, "magnetic_order": "none"}, "notes_on_the_results": {"notes": ["Within 1.5 eV of the Fermi level the density of states, per eV and atom and averaged over about 0.1 eV, is highest (1.02) at the upper end of that range. Within 1.5 eV of the Fermi level it is lowest (0.37) at −0.90 eV.", "The rest of the states lies in shells that aren't named, such as most elements' outer s, or in no orbital, as between the atoms. At the Fermi level it is so large that the named shells are a poor description. Most metals' empty p shells aren't projected on, so their neighbours' counts and shares take in part of that weight."]}, "run_times": {"this_property": ["Our DFT code, r²SCAN single point with density of states (8 atoms, 405 k-points, 2,048-point k-mesh for the density of states): 55 s on 16 vCPUs (AMD EPYC)."]}}